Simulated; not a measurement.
{"formula": "Ba3AuSn3", "space_group": "C2/m", "property": "Bader charges", "method": {"name": "r²SCAN, with Bader's analysis of the density", "program": "our DFT code", "known_error": "In our tests on over 100 crystals, our DFT code's and VASP's mean charges of an element differed by 0.01 e in the median, and by about 0.3 e at most, in perchlorates, where our DFT code's match a calculation with all the electrons."}, "notes": ["Sites are numbered by element in the order of the structure's list, and are given only where an element's atoms differ by 0.05 e or more.", "A Bader charge is not an oxidation state: in a salt it's usually smaller, and in an alloy it also counts how the atoms share the space.", "Our own script averages the atoms' charges, and gives any maximum of the density on a bond between two like atoms of a non-metal or metalloid to those atoms.", "Electrons between the atoms, as in an electride, count as an atom's unless the density has a maximum there.", "The values leave out spin–orbit coupling."], "values": {"mean_charges_e": {"Ba": 1.24, "Au": -1.02, "Sn": -0.9}, "charges_of_unlike_sites_e": {"Ba1": 1.22, "Ba2": 1.19, "Ba3": 1.31, "Sn1": -0.49, "Sn2": -1.05, "Sn3": -1.16}, "mean_basin_volumes_Å3": {"Ba": 31.1, "Au": 34.1, "Sn": 41.9}}, "structure": {"cell": {"a": 12.702, "b": 5.028, "c": 16.863, "beta": 109.86}, "sites": [["Ba", "4i", 0.0402, 0, 0.2723], ["Ba", "4i", 0.1739, 0, 0.5793], ["Ba", "4i", 0.3134, 0, 0.8952], ["Au", "4i", 0.4137, 0, 0.1288], ["Sn", "4i", 0.0654, 0, 0.9464], ["Sn", "4i", 0.3343, 0, 0.2695], ["Sn", "4i", 0.4637, 0, 0.575]], "relaxed_in": "r²SCAN", "starting_structure": "a calculated one from the Alexandria database"}, "ground_state": {"method": "r²SCAN", "program": "our DFT code", "energy_above_hull_meV_per_atom": 29, "magnetic_order": "none"}, "run_times": {"this_property": ["Our DFT code, r²SCAN single point with Bader charges (14 atoms, 200 k-points): 22 s on 16 vCPUs (AMD EPYC)."]}}